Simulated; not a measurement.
{"formula": "CdZn4Te4Se", "space_group": "Imm2", "property": "point defect", "of": {"defect": "Te on Se's site"}, "method": {"name": "HSE06 supercell at one k-point, with the atoms held where r²SCAN+rVV10 left them after a search in PBEsol, and corrected for its size", "program": "VASP 6.6.1, with our DFT code for the band gap and the permittivities, and pydefect 0.10.1 for the correction"}, "notes": ["Charges from +2 to −2 were calculated, in a supercell of 50 atoms whose images lie 10.5 Å apart. There, at one mean-value k-point, away from Γ, VASP relaxed 15 defect structures with PBEsol, and then, with r²SCAN+rVV10, the best at each charge that the defect held. A relaxation stops, often at its first step in the second functional, once it is predicted to gain under 4 meV more in the first or 8 meV in the second, and that gain is counted. One that runs out of steps may have up to 50 meV left. The size correction (after Kumagai and Oba) uses a static permittivity of 10.3.", "An electron that might trap itself beside it wasn't sought. Only the nearest neighbours are listed, so longer bonds may be left out.", "The remaining notes are on the crystal's structure and ground state.", "The gap in r²SCAN+rVV10 is typically 20 to 30% too narrow, by our tests.", "With spin–orbit coupling a gap in r²SCAN+rVV10 is usually too narrow, so it needn't be nearer the real one than the gap without."], "structure": {"cell": {"a": 4.304, "b": 21.417, "c": 6.097}, "sites": [["Cd", "2a", 0, 0, 0], ["Zn", "4d", 0, 0.2029, 0.0334], ["Zn", "4d", 0, 0.4032, 0.0313], ["Te", "4d", 0, 0.1029, 0.2845], ["Te", "4d", 0, 0.3027, 0.2844], ["Se", "2b", 0, 0.5, 0.2459]], "relaxed_in": "r²SCAN+rVV10", "starting_structure": "a calculated one, made by putting other elements into a structure from the Materials Project or the Crystallography Open Database and relaxing it with the learned potential PET-OMat"}, "values": {"host_band_gap_eV": 2.03, "stable_charges": [0], "transition_levels": []}, "ground_state": {"method": "r²SCAN+rVV10", "program": "our DFT code", "energy_above_hull_meV_per_atom": 13, "magnetic_order": "none"}, "notes_on_the_results": {"notes": ["VASP then ran HSE06 on one of the defect's structures and on the perfect cell, with the atoms held. Those are the states that were stable in r²SCAN or might become so, and the hybrid hasn't tested any other charge. The valence-band top is the perfect cell's highest level, moved by r²SCAN's step from its k-point to the true top, and the gap of 2.0 eV is HSE06's by our DFT code. These values leave out spin–orbit coupling, which narrows the ground state's gap by 0.23 eV.", "The defect is neutral at every Fermi level, with no level found in the gap. No positive state was found to be stable in the gap. No negative state was found to be stable in the gap.", "Counting from the valence-band top, the study from r²SCAN+rVV10's energies, in the same gap, has no level in the gap.", "At a charge of 0, it has 2 Zn at 2.60 Å and 2 Cd at 2.78 Å, where Se had 2 Zn at 2.45 Å and 2 Cd at 2.65 Å."], "on_the_method": {"known_error": "This sort of defect wasn't checked systematically, but donors' levels deeper than 0.1 eV were 0.3 eV from measured ones on average, and anion vacancies' 0.5 eV."}}, "run_times": {"this_property": ["Our DFT code, r²SCAN single point, 2 runs (10 atoms): 8 s (36 k-points) and 19 s (200 k-points) on 4 vCPUs (AMD EPYC 9R45).", "Our DFT code, r²SCAN single point with band energies, 2 runs (10 atoms, 36 k-points): 14 s (bands at 4 k-points) and 42 s (bands at 60 k-points) on 4 vCPUs (Intel Xeon).", "Our DFT code, HSE06 single point (10 atoms, 48 k-points): 87 s on 16 vCPUs (AMD EPYC).", "Our DFT code, r²SCAN single point with band energies (10 atoms, 100 k-points, bands at 4 k-points): 13 s on 4 vCPUs (AMD EPYC).", "Our DFT code, r²SCAN DFPT Γ-point phonons, permittivity and Born charges with their ground state (10 atoms, 64 k-points, 432-point k-mesh for the density and further k-points of its own for the field's response): 2.0 min on 16 vCPUs (AMD EPYC).", "pydefect, finite-size charge corrections, 12 runs: 2 s each on 4 vCPUs (Intel Xeon), summing to 24 s.", "Its runs, timed or not, include those on the perfect crystal, and the semilocal search for the defect's structures."]}}